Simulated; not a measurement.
{"formula": "Na2BeSnF6", "space_group": "P1", "property": "refractive index and optical absorption", "method": {"name": "r²SCAN by independent particles, moved to HSE06's gap, without excitons, local fields, phonons or spin–orbit coupling", "program": "dft", "known_error": "In our tests on 54 crystals with direct gaps over 1.2 eV, it missed the refractive index measured below the gap by 3% on average, while Abbe numbers were about a quarter too high, and absorption near the edge was often only half the measured."}, "notes": ["The onsets rest on HSE06's gap, which is too narrow in such halides, and leave out excitons, which lower a real edge and so take back part of that error. In our tests on five, that gap lay from 1.5 eV under the measured edge of absorption to 0.3 above it.", "Coordinates of k are in the reciprocal axes of the conventional cell.", "The remaining notes are on the crystal's structure and ground state.", "The gap of a halide in r²SCAN is typically 25 to 35% too narrow, by our tests."], "structure": {"cell": {"a": 5.002, "b": 5.952, "c": 5.976, "alpha": 111.74, "beta": 112.7, "gamma": 102.18}, "sites": [["Na", "1a", 0, 0, 0], ["Na", "1a", 0.1722, 0.6499, 0.4528], ["Be", "1a", 0.6286, 0.9771, 0.2439], ["Sn", "1a", 0.4973, 0.3481, 0.8115], ["F", "1a", 0.379, 0.8885, 0.9385], ["F", "1a", 0.4547, 1.0014, 0.4131], ["F", "1a", 0.6195, 0.584, 0.6573], ["F", "1a", 0.765, 0.7591, 0.2305], ["F", "1a", 0.9118, 0.232, 0.3588], ["F", "1a", 0.9569, 0.3721, 0.981]], "relaxed_in": "r²SCAN", "starting_structure": "a calculated one from the Alexandria database"}, "values": {"refractive_index_at_long_wavelengths": 1.51, "electronic_permittivity": 2.29, "refractive_index_at_589_nm": 1.54, "refractive_index_at_589_nm_by_polarisation": {"at 25° from a": 1.52, "at 53° from c": 1.54, "at 20° from b": 1.55}, "birefringence_at_long_wavelengths": 0.028, "birefringence_at_589_nm": 0.032, "abbe_number": 35, "onset_of_direct_absorption_at_1_per_μm_eV": 6.06, "onset_above_band_gap_eV": 0.44, "onset_of_direct_absorption_at_10_per_μm_eV": 6.16, "direct_absorption_at_589_nm_per_μm": 0, "efficiency_of_an_ideal_solar_cell_0.5_μm_thick_by_direct_absorption_percent": 0.0}, "ground_state": {"method": "r²SCAN", "program": "dft", "energy_above_hull_meV_per_atom": 49, "magnetic_order": "none"}, "notes_on_the_results": {"notes": ["Every transition is moved up by 0.76 eV, which makes the least direct gap 6.06 eV, as in HSE06. The band gap in HSE06 is 5.62 eV, and without phonons nothing is absorbed between the two.", "The transition across r²SCAN's least direct gap, at the zone-boundary point k = (0.5, −0.5, 0), is allowed: its Kane energy 2|p|²/m is 2.89 eV, as a mean over polarisations.", "Some polarisation reaches 1 per μm at 6.06 eV, and at 6.16 eV all of them do, a spread of 0.10 eV. The first polarisation lies at 38° from b and the last at 27° from c, 84° apart.", "Up to 13 eV, the mean ε₂, smoothed by 0.1 eV, has peaks of 5.1 at 6.4 eV and 1.6 at 9.8 eV."]}, "run_times": {"this_property": ["HSE06 single point with band energies (10 atoms, 48 k-points, bands at 5 k-points): 13 s on 16 vCPUs (Intel Xeon).", "r²SCAN single point with independent-particle optics (10 atoms, 120 k-points, 30-point k-mesh for the optics, 69 bands, k·p interpolation between the k-points): 47 s on 4 vCPUs (Intel Xeon).", "r²SCAN single point with independent-particle optics (10 atoms, 120 k-points, 1 k-point for the optics, 20 empty bands): 26 s on 4 vCPUs (Intel Xeon).", "Together these used 8.3 vCPU-minutes."]}}